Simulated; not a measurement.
{"formula": "La2YCoIn", "space_group": "P4/mmm", "property": "electric field gradients and quadrupole couplings", "method": {"name": "r²SCAN", "program": "dft", "known_error": "In our tests on 74 crystals, 83 quadrupole couplings of various elements lay typically 10% from the measured ones, and within 25% four times in five, though small ones can be far off."}, "notes": ["The gradients are for atoms at rest. Vzz is the tensor's principal value of largest size. A coupling is the size of eQVzz/h, for the isotope's tabulated quadrupole moment Q (Stone, IAEA, INDC(NDS)-0833, 2021).", "Spin–orbit coupling is left out, which can move the gradients at and beside In. In our tests it moved some heavy elements' by next to nothing, and Bi's in Bi₂Se₃ by over half.", "The remaining notes are on the crystal's structure and ground state.", "r²SCAN puts the magnetic metals Cr, Fe and Co too low in energy beside many of their compounds, so one that has been made can seem unstable, most of all where that element is among its competing phases."], "caution": "Some of these results are doubtful; see the notes after them.", "structure": {"cell": {"a": 5.104, "c": 5.518}, "sites": [["La", "2e", 0, 0.5, 0.5], ["Y", "1a", 0, 0, 0], ["Co", "1b", 0, 0, 0.5], ["In", "1c", 0.5, 0.5, 0]], "relaxed_in": "r²SCAN", "starting_structure": "a calculated one from the Alexandria database"}, "values": {"sites": {"La": {"Vzz_1e21_V_per_m2": 24.2, "asymmetry": 0.54, "isotope": "139La", "quadrupole_coupling_size_MHz": 121, "highest_NQR_line_MHz": 25.0}, "Y": {"Vzz_1e21_V_per_m2": -10.2, "asymmetry": 0.0}, "Co": {"Vzz_1e21_V_per_m2": -10.7, "asymmetry": 0.0, "isotope": "59Co", "quadrupole_coupling_size_MHz": 108, "highest_NQR_line_MHz": 23.2}, "In": {"Vzz_1e21_V_per_m2": -0.98, "asymmetry": 0.0, "Vzz_axis": "along c", "isotope": "115In", "quadrupole_coupling_size_MHz": 18.3, "highest_NQR_line_MHz": 3.05}}}, "ground_state": {"method": "r²SCAN", "program": "dft", "energy_above_hull_meV_per_atom": 81, "magnetic_order": "none"}, "notes_on_the_results": {"notes": ["By Löwdin's projections, In's p orbital along the axis of Vzz holds 0.83 electrons, and the two across it 0.87 each on average. These counts move charge from anions to cations, so they compare only between sites with like neighbours, and to about 0.03 electron. In our tests an imbalance of under 0.2 electron followed the gradient poorly.", "At La, Y and Co, a coarser mesh of k-points may change the gradient by up to a quarter, or by 0.04 × 10²¹ V/m² where it is small."]}, "run_times": {"this_property": ["r²SCAN single point with electric field gradients, 2 runs (5 atoms): 15 s (1,296 k-points) and 28 s (2,816 k-points) on 4 vCPUs (AMD EPYC).", "r²SCAN single point (5 atoms, 588 k-points): 16 s on 4 vCPUs (AMD EPYC).", "Together these used 3.9 vCPU-minutes."]}}